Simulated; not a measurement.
{"formula": "HfS3", "space_group": "P2_1/m", "property": "infrared spectrum", "method": {"name": "r²SCAN+rVV10, from the harmonic vibrations at Γ and the Born charges, with the response to a field in r²SCAN", "program": "dft", "known_error": "In our tests of r²SCAN on 200 measured infrared and Raman lines of 41 crystals, half of the frequencies were within 1.6% and nine in ten within 7%, soft ones worst, but no intensity was compared with a measurement."}, "notes": ["By symmetry, the optical modes are 8Ag + 4Bg, seen in Raman spectra alone; and 3Au + 6Bu, seen in infrared spectra alone.", "The lines are at their harmonic, transverse frequencies. Stability away from Γ wasn't calculated. Only some are described one by one, mostly the strongest. Intensities are areas, averaged over directions and for a mole of the formula as it's written. A relative one has the largest as 100, and is null where symmetry forbids the line. Brackets give the direction of the field that is absorbed. Only the main shares of the kinetic energy are given. A line with no motion named may still stretch bonds.", "The values leave out spin–orbit coupling.", "The remaining notes are on the crystal's structure and ground state.", "The gap in r²SCAN+rVV10 is typically 20 to 30% too narrow, by our tests."], "values": {"infrared_active_lines": 9, "strongest_line_cm-1": 210, "its_intensity_km_per_mol": 399, "total_intensity_km_per_mol": 805, "highest_polar_longitudinal_frequency_cm-1": 531, "lines": [{"frequency_cm-1": 73, "symmetry": "Ag", "relative_intensity": null, "raman_active": true, "kinetic_energy": "Hf 66%, S 34%"}, {"frequency_cm-1": 210, "symmetry": "Au (∥ b)", "relative_intensity": 100, "raman_active": false, "kinetic_energy": "S 69%, Hf 31%", "motion": "shifts S₂ groups"}, {"frequency_cm-1": 231, "symmetry": "Au (∥ b)", "relative_intensity": 25, "raman_active": false, "kinetic_energy": "S 96%"}, {"frequency_cm-1": 235, "symmetry": "Bu (⊥ b)", "relative_intensity": 23, "raman_active": false, "kinetic_energy": "S 99%", "motion": "stretches Hf–S"}, {"frequency_cm-1": 259, "symmetry": "Bu (⊥ b)", "relative_intensity": 10, "raman_active": false, "kinetic_energy": "S 74%, Hf 26%", "motion": "shifts S₂ groups"}, {"frequency_cm-1": 264, "symmetry": "Bu (⊥ b)", "relative_intensity": 26, "raman_active": false, "kinetic_energy": "S 75%, Hf 25%", "motion": "stretches Hf–S"}, {"frequency_cm-1": 342, "symmetry": "Bu (⊥ b)", "relative_intensity": 11, "raman_active": false, "kinetic_energy": "S 91%", "motion": "stretches Hf–S"}, {"frequency_cm-1": 528, "symmetry": "Bu (⊥ b)", "relative_intensity": 6, "raman_active": false, "kinetic_energy": "S 100%", "motion": "stretches S–S"}, {"frequency_cm-1": 531, "symmetry": "Ag", "relative_intensity": null, "raman_active": true, "kinetic_energy": "S 99%", "motion": "stretches S–S"}], "all_absorbing_lines_cm-1": [101, 118, 210, 231, 235, 259, 264, 342, 528], "their_relative_intensities": [1, 0, 100, 25, 23, 10, 26, 11, 6]}, "structure": {"cell": {"a": 5.104, "b": 3.596, "c": 8.987, "beta": 97.43}, "sites": [["Hf", "2e", 0.2149, 0.25, 0.3453], ["S", "2e", 0.0302, 0.25, 0.8277], ["S", "2e", 0.6233, 0.25, 0.8301], ["S", "2e", 0.7377, 0.25, 0.4466]], "relaxed_in": "r²SCAN+rVV10", "starting_structure": "a calculated one from the Materials Project"}, "ground_state": {"method": "r²SCAN+rVV10", "program": "dft", "energy_above_hull_meV_per_atom": 0, "magnetic_order": "none"}, "notes_on_the_results": {"notes": ["The Born charges, as means over directions and each element's atoms, are 3.57 for Hf and −1.19 for S."]}, "run_times": {"this_property": ["r²SCAN+rVV10 finite-difference Γ-point phonons with their ground state (8 atoms, 96 k-points): 1.9 min on 16 vCPUs (AMD EPYC).", "r²SCAN DFPT permittivity and Born charges with their ground state (8 atoms, 96 k-points, 640-point k-mesh for the field's response in a reduced basis): 5.2 min on 16 vCPUs (AMD EPYC).", "Together these used 1.9 vCPU-hours."]}}